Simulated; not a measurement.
{"series": "A film of tetragonal (P4mm) PbTiO₃ (001), 17 cation planes thick, ending in PbO, between RuO₂-ended SrRuO₃(001) electrodes", "what_changes": "the film's strain in its plane", "about": "These values are gathered from the members' own records, and the series may have further members that aren't given here. A pair of members is compared in the methods that have both. The methods disagree on it if two put it in opposite orders, each by more than any stated margin, and it's otherwise too close to tell if one is within that margin. Signs are counted likewise. A percentage is null where the mean size is within the margin. Agreement between methods doesn't show that they're right.", "quantities": [{"quantity": "the electron barrier at the top electrode, with the polarisation pointing towards it, with HSE06's band edges, in eV", "methods_and_checks": ["Each is a shorted, periodic stack at 0 K, relaxed in r²SCAN+rVV10 in VASP from one domain, with interfaces that the learned potential PET-MAD proposed. The other methods are single points on that structure. The electrodes are strained onto the film, by amounts and in cells that can differ between members. An alloy is one ordered arrangement. A stack with an electrode of pure Fe, Co or Ni has collinear spin, and any other has no spin, even if it's magnetic. A barrier is the distance from the Fermi level to the film's band edge, extrapolated to its outermost cations along the straight line of the electrostatic potential at its middle's atoms, whose slope is the field. In a polar (001) fluorite that line is fitted with a tail from each face, which falls to 31% a plane, so its field is the one that the middle would have without the faces' distortions. The values with HSE06's edges are r²SCAN+rVV10's, moved by HSE06's shift of the edge in the film's bulk, so for one bulk their changes are r²SCAN+rVV10's own. These ideal interfaces miss our marks against measured ones, which are rough, oxidised and full of defects. Our 52 barriers with HSE06's edges are a mean of 0.6 eV (28%) off, counting three that we couldn't calculate as wholly wrong, and their changes between electrodes 0.47 eV (94%), with 71% of signs right. In GaN the Fermi level always came out too near the valence band, by up to 1.2 eV. In our own tests, HSE06 in the whole stack differed from its edges alone by a mean of 0.15 eV, and by up to 0.7 (25%). An electrode twice as thick moved two stacks' barriers by up to 0.07 eV (3%), and Quantum ESPRESSO matched VASP's PBEsol barriers to a mean of 0.01 eV (under 1%). Faces of nearly the same energy can have very different barriers, and the search can miss a lower one. Between HfO₂, Hf₀.₅Zr₀.₅O₂ and ZrO₂ on one electrode, beyond the usual shift between those films, 30% of the barriers differed by over 0.25 eV (14% of their mean), and the worst by 2.5 eV, which can reverse the change on switching. So such a difference may come from the face that was found, and not from the film or electrode."], "members": [{"member": "at −3% strain", "note": "It has doubts on the k-mesh and spin. "}, {"member": "at −2% strain", "note": "It has doubts on the k-mesh and spin. "}, {"member": "at −1% strain", "note": "It has doubts on the k-mesh, spin and carriers that may spill into the film in r²SCAN+rVV10.", "HSE06's edges on r²SCAN+rVV10's line-up": 0.43}, {"member": "at the polar bulk's lattice", "note": "It has doubts on the k-mesh, spin and carriers that may spill into the film in r²SCAN+rVV10.", "HSE06's edges on r²SCAN+rVV10's line-up": 0.57}]}, {"quantity": "the electron barrier at the top electrode, with the polarisation pointing towards it, in eV", "methods_and_checks": ["Each is a shorted, periodic stack at 0 K, relaxed in r²SCAN+rVV10 in VASP from one domain, with interfaces that the learned potential PET-MAD proposed. The other methods are single points on that structure. The electrodes are strained onto the film, by amounts and in cells that can differ between members. An alloy is one ordered arrangement. A stack with an electrode of pure Fe, Co or Ni has collinear spin, and any other has no spin, even if it's magnetic. A barrier is the distance from the Fermi level to the film's band edge, extrapolated to its outermost cations along the straight line of the electrostatic potential at its middle's atoms, whose slope is the field. In a polar (001) fluorite that line is fitted with a tail from each face, which falls to 31% a plane, so its field is the one that the middle would have without the faces' distortions. These ideal interfaces miss our marks against measured ones, which are rough, oxidised and full of defects. Our 52 barriers with HSE06's edges are a mean of 0.6 eV (28%) off, counting three that we couldn't calculate as wholly wrong, and their changes between electrodes 0.47 eV (94%), with 71% of signs right. In GaN the Fermi level always came out too near the valence band, by up to 1.2 eV. In our own tests, HSE06 in the whole stack differed from its edges alone by a mean of 0.15 eV, and by up to 0.7 (25%). An electrode twice as thick moved two stacks' barriers by up to 0.07 eV (3%), and Quantum ESPRESSO matched VASP's PBEsol barriers to a mean of 0.01 eV (under 1%). Faces of nearly the same energy can have very different barriers, and the search can miss a lower one. Between HfO₂, Hf₀.₅Zr₀.₅O₂ and ZrO₂ on one electrode, beyond the usual shift between those films, 30% of the barriers differed by over 0.25 eV (14% of their mean), and the worst by 2.5 eV, which can reverse the change on switching. So such a difference may come from the face that was found, and not from the film or electrode."], "members": [{"member": "at −3% strain", "note": "It has doubts on the k-mesh and spin. ", "r²SCAN+rVV10": -0.27, "PBEsol": -0.3, "LDA": -0.31}, {"member": "at −2% strain", "note": "It has doubts on the k-mesh and spin. ", "PBEsol": -0.31, "LDA": -0.32, "RPBE": -0.31, "TASK": -0.27}, {"member": "at −1% strain", "note": "It has doubts on the k-mesh, spin and carriers that may spill into the film in r²SCAN+rVV10.", "r²SCAN+rVV10": -0.11, "PBEsol": -0.22, "LDA": -0.24, "RPBE": -0.2, "TASK": -0.03}, {"member": "at the polar bulk's lattice", "note": "It has doubts on the k-mesh, spin and carriers that may spill into the film in r²SCAN+rVV10.", "r²SCAN+rVV10": 0.04, "PBEsol": -0.14, "LDA": -0.17, "RPBE": -0.1, "TASK": 0.14}]}, {"quantity": "the electron barrier at the top electrode, with the polarisation pointing away from it, with HSE06's band edges, in eV", "methods_and_checks": ["Each is a shorted, periodic stack at 0 K, relaxed in r²SCAN+rVV10 in VASP from one domain, with interfaces that the learned potential PET-MAD proposed. The other methods are single points on that structure. The electrodes are strained onto the film, by amounts and in cells that can differ between members. An alloy is one ordered arrangement. A stack with an electrode of pure Fe, Co or Ni has collinear spin, and any other has no spin, even if it's magnetic. A barrier is the distance from the Fermi level to the film's band edge, extrapolated to its outermost cations along the straight line of the electrostatic potential at its middle's atoms, whose slope is the field. In a polar (001) fluorite that line is fitted with a tail from each face, which falls to 31% a plane, so its field is the one that the middle would have without the faces' distortions. The values with HSE06's edges are r²SCAN+rVV10's, moved by HSE06's shift of the edge in the film's bulk, so for one bulk their changes are r²SCAN+rVV10's own. These ideal interfaces miss our marks against measured ones, which are rough, oxidised and full of defects. Our 52 barriers with HSE06's edges are a mean of 0.6 eV (28%) off, counting three that we couldn't calculate as wholly wrong, and their changes between electrodes 0.47 eV (94%), with 71% of signs right. In GaN the Fermi level always came out too near the valence band, by up to 1.2 eV. In our own tests, HSE06 in the whole stack differed from its edges alone by a mean of 0.15 eV, and by up to 0.7 (25%). An electrode twice as thick moved two stacks' barriers by up to 0.07 eV (3%), and Quantum ESPRESSO matched VASP's PBEsol barriers to a mean of 0.01 eV (under 1%). Faces of nearly the same energy can have very different barriers, and the search can miss a lower one. Between HfO₂, Hf₀.₅Zr₀.₅O₂ and ZrO₂ on one electrode, beyond the usual shift between those films, 30% of the barriers differed by over 0.25 eV (14% of their mean), and the worst by 2.5 eV, which can reverse the change on switching. So such a difference may come from the face that was found, and not from the film or electrode."], "members": [{"member": "at −3% strain", "note": "It has doubts on the k-mesh and spin. ", "HSE06's edges on r²SCAN+rVV10's line-up": 2.31}, {"member": "at −2% strain", "note": "It has doubts on the k-mesh and spin. ", "HSE06's edges on r²SCAN+rVV10's line-up": 2.11}, {"member": "at −1% strain", "note": "It has doubts on the k-mesh, spin and carriers that may spill into the film in r²SCAN+rVV10.", "HSE06's edges on r²SCAN+rVV10's line-up": 1.97}, {"member": "at the polar bulk's lattice", "note": "It has doubts on the k-mesh, spin and carriers that may spill into the film in r²SCAN+rVV10.", "HSE06's edges on r²SCAN+rVV10's line-up": 1.89}]}, {"quantity": "the electron barrier at the top electrode, with the polarisation pointing away from it, in eV", "methods_and_checks": ["Each is a shorted, periodic stack at 0 K, relaxed in r²SCAN+rVV10 in VASP from one domain, with interfaces that the learned potential PET-MAD proposed. The other methods are single points on that structure. The electrodes are strained onto the film, by amounts and in cells that can differ between members. An alloy is one ordered arrangement. A stack with an electrode of pure Fe, Co or Ni has collinear spin, and any other has no spin, even if it's magnetic. A barrier is the distance from the Fermi level to the film's band edge, extrapolated to its outermost cations along the straight line of the electrostatic potential at its middle's atoms, whose slope is the field. In a polar (001) fluorite that line is fitted with a tail from each face, which falls to 31% a plane, so its field is the one that the middle would have without the faces' distortions. These ideal interfaces miss our marks against measured ones, which are rough, oxidised and full of defects. Our 52 barriers with HSE06's edges are a mean of 0.6 eV (28%) off, counting three that we couldn't calculate as wholly wrong, and their changes between electrodes 0.47 eV (94%), with 71% of signs right. In GaN the Fermi level always came out too near the valence band, by up to 1.2 eV. In our own tests, HSE06 in the whole stack differed from its edges alone by a mean of 0.15 eV, and by up to 0.7 (25%). An electrode twice as thick moved two stacks' barriers by up to 0.07 eV (3%), and Quantum ESPRESSO matched VASP's PBEsol barriers to a mean of 0.01 eV (under 1%). Faces of nearly the same energy can have very different barriers, and the search can miss a lower one. Between HfO₂, Hf₀.₅Zr₀.₅O₂ and ZrO₂ on one electrode, beyond the usual shift between those films, 30% of the barriers differed by over 0.25 eV (14% of their mean), and the worst by 2.5 eV, which can reverse the change on switching. So such a difference may come from the face that was found, and not from the film or electrode."], "members": [{"member": "at −3% strain", "note": "It has doubts on the k-mesh and spin. ", "r²SCAN+rVV10": 1.75, "PBEsol": 1.41, "LDA": 1.35, "TASK": 2.08}, {"member": "at −2% strain", "note": "It has doubts on the k-mesh and spin. ", "r²SCAN+rVV10": 1.56, "PBEsol": 1.22, "LDA": 1.17, "RPBE": 1.3, "TASK": 1.87}, {"member": "at −1% strain", "note": "It has doubts on the k-mesh, spin and carriers that may spill into the film in r²SCAN+rVV10.", "r²SCAN+rVV10": 1.44, "PBEsol": 1.1, "LDA": 1.05, "RPBE": 1.18, "TASK": 1.72}, {"member": "at the polar bulk's lattice", "note": "It has doubts on the k-mesh, spin and carriers that may spill into the film in r²SCAN+rVV10.", "r²SCAN+rVV10": 1.37, "PBEsol": 1.04, "LDA": 0.99, "RPBE": 1.12, "TASK": 1.64}]}, {"quantity": "the upward polarisation in the film's middle, as a share of the bulk's at the same strain, after relaxing from the upward state", "methods_and_checks": ["Each is a shorted, periodic stack at 0 K, relaxed in r²SCAN+rVV10 in VASP from one domain, with interfaces that the learned potential PET-MAD proposed. The other methods are single points on that structure. The electrodes are strained onto the film, by amounts and in cells that can differ between members. An alloy is one ordered arrangement. A stack with an electrode of pure Fe, Co or Ni has collinear spin, and any other has no spin, even if it's magnetic. The barriers' changes on switching also miss our mark. Eight are a mean of 0.7 eV (130%) from measured ones, which is worse than guessing no change. SrRuO₃'s screening length on BaTiO₃ is 2.1 and 3.4 times two measured ones. An electrode twice as thick moved two stacks' changes by 0.05 eV (14 and 10%). Faces of nearly the same energy can have very different barriers, and the search can miss a lower one. Between HfO₂, Hf₀.₅Zr₀.₅O₂ and ZrO₂ on one electrode, beyond the usual shift between those films, 30% of the barriers differed by over 0.25 eV (14% of their mean), and the worst by 2.5 eV, which can reverse the change on switching. So such a difference may come from the face that was found, and not from the film or electrode."], "members": [{"member": "at −3% strain", "note": "It has doubts on the k-mesh and spin. ", "r²SCAN+rVV10": 0.9}, {"member": "at −2% strain", "note": "It has doubts on the k-mesh and spin. ", "r²SCAN+rVV10": 0.86}, {"member": "at −1% strain", "note": "It has doubts on the k-mesh, spin and carriers that may spill into the film in r²SCAN+rVV10.", "r²SCAN+rVV10": 0.79}, {"member": "at the polar bulk's lattice", "note": "It has doubts on the k-mesh, spin and carriers that may spill into the film in r²SCAN+rVV10.", "r²SCAN+rVV10": 0.76}]}, {"quantity": "the top electrode's electron barrier with the polarisation pointing away from it, less that with it pointing towards it, in eV", "methods_and_checks": ["Each is a shorted, periodic stack at 0 K, relaxed in r²SCAN+rVV10 in VASP from one domain, with interfaces that the learned potential PET-MAD proposed. The other methods are single points on that structure. The electrodes are strained onto the film, by amounts and in cells that can differ between members. An alloy is one ordered arrangement. A stack with an electrode of pure Fe, Co or Ni has collinear spin, and any other has no spin, even if it's magnetic. A barrier is the distance from the Fermi level to the film's band edge, extrapolated to its outermost cations along the straight line of the electrostatic potential at its middle's atoms, whose slope is the field. In a polar (001) fluorite that line is fitted with a tail from each face, which falls to 31% a plane, so its field is the one that the middle would have without the faces' distortions. A cubic electrode on a perovskite starts from one registry in both polarities, and otherwise each polarity has its own lowest interfaces. A change in their bonding can outweigh the imperfect screening, and reverse the sign. The barriers' changes on switching also miss our mark. Eight are a mean of 0.7 eV (130%) from measured ones, which is worse than guessing no change. SrRuO₃'s screening length on BaTiO₃ is 2.1 and 3.4 times two measured ones. An electrode twice as thick moved two stacks' changes by 0.05 eV (14 and 10%). Faces of nearly the same energy can have very different barriers, and the search can miss a lower one. Between HfO₂, Hf₀.₅Zr₀.₅O₂ and ZrO₂ on one electrode, beyond the usual shift between those films, 30% of the barriers differed by over 0.25 eV (14% of their mean), and the worst by 2.5 eV, which can reverse the change on switching. So such a difference may come from the face that was found, and not from the film or electrode."], "members": [{"member": "at −3% strain", "note": "It has doubts on the k-mesh and spin. "}, {"member": "at −2% strain", "note": "It has doubts on the k-mesh and spin. "}, {"member": "at −1% strain", "note": "It has doubts on the k-mesh, spin and carriers that may spill into the film in r²SCAN+rVV10.", "PBEsol": 1.32, "LDA": 1.29, "RPBE": 1.38, "TASK": 1.75}, {"member": "at the polar bulk's lattice", "note": "It has doubts on the k-mesh, spin and carriers that may spill into the film in r²SCAN+rVV10.", "r²SCAN+rVV10": 1.32, "PBEsol": 1.18, "LDA": 1.16, "RPBE": 1.22, "TASK": 1.5}]}, {"quantity": "the top electrode's effective screening length, in Å", "methods_and_checks": ["Each is a shorted, periodic stack at 0 K, relaxed in r²SCAN+rVV10 in VASP from one domain, with interfaces that the learned potential PET-MAD proposed. The other methods are single points on that structure. The electrodes are strained onto the film, by amounts and in cells that can differ between members. An alloy is one ordered arrangement. A stack with an electrode of pure Fe, Co or Ni has collinear spin, and any other has no spin, even if it's magnetic. A barrier is the distance from the Fermi level to the film's band edge, extrapolated to its outermost cations along the straight line of the electrostatic potential at its middle's atoms, whose slope is the field. In a polar (001) fluorite that line is fitted with a tail from each face, which falls to 31% a plane, so its field is the one that the middle would have without the faces' distortions. The effective screening length is ε₀ times the barrier's change on switching, over the displacement field's. A cubic electrode on a perovskite starts from one registry in both polarities, and otherwise each polarity has its own lowest interfaces. A change in their bonding can outweigh the imperfect screening, and reverse the sign. The barriers' changes on switching also miss our mark. Eight are a mean of 0.7 eV (130%) from measured ones, which is worse than guessing no change. SrRuO₃'s screening length on BaTiO₃ is 2.1 and 3.4 times two measured ones. An electrode twice as thick moved two stacks' changes by 0.05 eV (14 and 10%). Faces of nearly the same energy can have very different barriers, and the search can miss a lower one. Between HfO₂, Hf₀.₅Zr₀.₅O₂ and ZrO₂ on one electrode, beyond the usual shift between those films, 30% of the barriers differed by over 0.25 eV (14% of their mean), and the worst by 2.5 eV, which can reverse the change on switching. So such a difference may come from the face that was found, and not from the film or electrode."], "members": [{"member": "at −3% strain", "note": "It has doubts on the k-mesh and spin. "}, {"member": "at −2% strain", "note": "It has doubts on the k-mesh and spin. "}, {"member": "at −1% strain", "note": "It has doubts on the k-mesh, spin and carriers that may spill into the film in r²SCAN+rVV10.", "r²SCAN+rVV10": 0.088}, {"member": "at the polar bulk's lattice", "note": "It has doubts on the k-mesh, spin and carriers that may spill into the film in r²SCAN+rVV10.", "r²SCAN+rVV10": 0.086}]}, {"quantity": "the field along the polarisation, in MV/cm", "methods_and_checks": ["Each is a shorted, periodic stack at 0 K, relaxed in r²SCAN+rVV10 in VASP from one domain, with interfaces that the learned potential PET-MAD proposed. The other methods are single points on that structure. The electrodes are strained onto the film, by amounts and in cells that can differ between members. An alloy is one ordered arrangement. A stack with an electrode of pure Fe, Co or Ni has collinear spin, and any other has no spin, even if it's magnetic. A barrier is the distance from the Fermi level to the film's band edge, extrapolated to its outermost cations along the straight line of the electrostatic potential at its middle's atoms, whose slope is the field. In a polar (001) fluorite that line is fitted with a tail from each face, which falls to 31% a plane, so its field is the one that the middle would have without the faces' distortions. A cubic electrode on a perovskite starts from one registry in both polarities, and otherwise each polarity has its own lowest interfaces. A change in their bonding can outweigh the imperfect screening, and reverse the sign. The barriers' changes on switching also miss our mark. Eight are a mean of 0.7 eV (130%) from measured ones, which is worse than guessing no change. SrRuO₃'s screening length on BaTiO₃ is 2.1 and 3.4 times two measured ones. An electrode twice as thick moved two stacks' changes by 0.05 eV (14 and 10%). Faces of nearly the same energy can have very different barriers, and the search can miss a lower one. Between HfO₂, Hf₀.₅Zr₀.₅O₂ and ZrO₂ on one electrode, beyond the usual shift between those films, 30% of the barriers differed by over 0.25 eV (14% of their mean), and the worst by 2.5 eV, which can reverse the change on switching. So such a difference may come from the face that was found, and not from the film or electrode."], "members": [{"member": "at −3% strain", "note": "It has doubts on the k-mesh and spin. "}, {"member": "at −2% strain", "note": "It has doubts on the k-mesh and spin. "}, {"member": "at −1% strain", "note": "It has doubts on the k-mesh, spin and carriers that may spill into the film in r²SCAN+rVV10.", "r²SCAN+rVV10": -4.63, "PBEsol": -3.96, "LDA": -3.86, "RPBE": -4.14, "TASK": -5.24}, {"member": "at the polar bulk's lattice", "note": "It has doubts on the k-mesh, spin and carriers that may spill into the film in r²SCAN+rVV10.", "r²SCAN+rVV10": -4.06, "PBEsol": -3.61, "LDA": -3.56, "RPBE": -3.73, "TASK": -4.6}]}]}